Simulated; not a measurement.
{"material": "amorphous Ga₀.₈Mg₀.₂O₁.₄ on Si", "family": "amorphous insulators on silicon, germanium and other cubic channels", "design": {"channel": "Si", "host": "Ga", "guest": "Mg", "share": 0.2, "nitrogen": 0}, "what": "one periodic stack of amorphous Ga₀.₈Mg₀.₂O₁.₄ and Si(001), with two interfaces", "formula": "Ga44Mg11O93Si88", "method": "A stack is periodic, with two abrupt interfaces on Si(001), and has no native oxide, interlayer, hydrogen or fixed charge. The insulator has just enough extra anions to take the electrons of the faces' cut bonds. The insulator was melted and quenched between the faces by the learned potential PET-MAD, with every mass set to 25 u, under restraints that keep the channel whole, its back bonds free of anions, the anions apart and the film unpolarised. Then r²SCAN relaxed it for up to about eight steps at one k-point, with the channel's inner planes held, and lined up the two sides by the potentials at their atoms. The insulator's edges are medians over 6 cells of the glass alone, which PET-MAD quenched and r²SCAN relaxed. They are from PBE0 with 1/ε∞ of exact exchange, in one snapshot of PET-MAD's zero-point and 300 K vibrations. The channel's edges are HSE06's at r²SCAN's lattice, with the valence edge raised as spin–orbit coupling raises r²SCAN's. The code is our DFT code, but for the channel's lattice and spin–orbit shift and the glass's ε∞, which are VASP's.", "check_against_measurements": {"summary": "This method failed its check, against internal photoemission from one group on 12 channels and photoemission from seven groups on silicon. Between channels, a change in the insulator's conduction edge over the channel's valence edge was 0.68 eV off (root mean square), where 0.5 was allowed and predicting no change gives 0.70. A change of insulator was 0.69 eV off for electrons, against 0.64, and 0.87 for holes, against 0.92. Without silica, both were about twice as far off as predicting no change. Against internal photoemission, the conduction edges of insulators other than silica lay 0.5 eV too low on silicon, on average, and 0.5 eV too high on germanium. Barriers for holes were 0.7 eV too high on average, and Al₂O₃'s and HfO₂'s on silicon 0.9 to 2.3 eV too high. Nine of the alloy channels weren't compared, SiGe among them. The channel's gap, which the barrier for electrons subtracts, is unchecked, as are the density, the permittivity and the bonds.", "properties": {}}, "caveats": ["The potential feels no long-range field, and it sets where the ions near the interface end up, and so the interface's dipole. Melting eight pairs again in r²SCAN moved their mean barriers by up to 0.7 eV, and the standard errors leave that out.", "A stack has a gap if r²SCAN gives it over 0.3 eV at its one k-point. The others are averaged in, and the mean is unsound if they are the majority.", "By our own rule, a cell is partly crystallised if its cations' strongest Bragg peak is over half a perfect crystal's. Glassy ones have 0.15 to 0.4 of it, and some lie between.", "The hybrid's gaps of these glasses can miss those of real films by about 2 eV either way. Silica's is 9.9 eV against a measured 8.9 (Afanas'ev and Stesmans, 2000)."], "this_stack": {"electron_barrier_ev": null, "hole_barrier_ev": null, "r2scan_gap_at_one_k_point_ev": 0.242}, "mean_of_all_stacks": {"electron_barrier_ev": null, "hole_barrier_ev": null, "percent_with_a_gap": 10.0}, "partly_crystallised": false, "strongest_bragg_peak_of_the_cations": 0.239, "mean_atom_of_the_channel_faces": {"bonds_to_insulator_anions": 2.0, "bonds_to_insulator_cations": 0.0, "bonds_along_the_face": 0.0, "share_with_under_four_bonds": 0.0}, "largest_force_left_ev_angstrom": 0.122, "quench_ps": 14.7, "structure_from_learned_potential": {"lattice_angstrom": [[10.88, 0.0, 0.0], [0.0, 10.88, 0.0], [0.0, 0.0, 31.582]], "sites_fractional": [["Si", 0.9752, 0.9678, 0.4362], ["Si", 0.2674, 0.266, 0.4364], ["Si", 0.0265, 0.5254, 0.4303], ["Si", 0.2314, 0.7309, 0.4239], ["Si", 0.5328, 0.0184, 0.4325], ["Si", 0.7363, 0.2294, 0.4292], ["Si", 0.4723, 0.4789, 0.4311], ["Si", 0.77, 0.7607, 0.4272], ["Si", 0.1258, 0.37, 0.3905], ["Si", 0.3755, 0.1209, 0.3927], ["Si", 0.1183, 0.8761, 0.3873], ["Si", 0.3753, 0.6199, 0.3851], ["Si", 0.6237, 0.3749, 0.3895], ["Si", 0.8783, 0.1171, 0.3896], ["Si", 0.6284, 0.8748, 0.3871], ["Si", 0.88, 0.6222, 0.386], ["Si", 0.9999, 0.2475, 0.3466], ["Si", 0.2501, 0.0015, 0.3467], ["Si", 0.9997, 0.7506, 0.3431], ["Si", 0.2469, 0.495, 0.3442], ["Si", 0.4972, 0.2482, 0.3463], ["Si", 0.7521, 0.9995, 0.3441], ["Si", 0.5008, 0.7502, 0.3447], ["Si", 0.7487, 0.4978, 0.3453], ["Si", 0.125, 0.125, 0.3014], ["Si", 0.375, 0.375, 0.3014], ["Si", 0.125, 0.625, 0.3014], ["Si", 0.375, 0.875, 0.3014], ["Si", 0.625, 0.125, 0.3014], ["Si", 0.875, 0.375, 0.3014], ["Si", 0.625, 0.625, 0.3014], ["Si", 0.875, 0.875, 0.3014], ["Si", 0.0, 0.0, 0.2584], ["Si", 0.25, 0.25, 0.2584], ["Si", 0.0, 0.5, 0.2584], ["Si", 0.25, 0.75, 0.2584], ["Si", 0.5, 0.0, 0.2584], ["Si", 0.75, 0.25, 0.2584], ["Si", 0.5, 0.5, 0.2584], ["Si", 0.75, 0.75, 0.2584], ["Si", 0.125, 0.375, 0.2153], ["Si", 0.375, 0.125, 0.2153], ["Si", 0.125, 0.875, 0.2153], ["Si", 0.375, 0.625, 0.2153], ["Si", 0.625, 0.375, 0.2153], ["Si", 0.875, 0.125, 0.2153], ["Si", 0.625, 0.875, 0.2153], ["Si", 0.875, 0.625, 0.2153], ["Si", 0.0, 0.25, 0.1722], ["Si", 0.25, 0.0, 0.1722], ["Si", 0.0, 0.75, 0.1722], ["Si", 0.25, 0.5, 0.1722], ["Si", 0.5, 0.25, 0.1722], ["Si", 0.75, 0.0, 0.1722], ["Si", 0.5, 0.75, 0.1722], ["Si", 0.75, 0.5, 0.1722], ["Si", 0.125, 0.125, 0.1292], ["Si", 0.375, 0.375, 0.1292], ["Si", 0.125, 0.625, 0.1292], ["Si", 0.375, 0.875, 0.1292], ["Si", 0.625, 0.125, 0.1292], ["Si", 0.875, 0.375, 0.1292], ["Si", 0.625, 0.625, 0.1292], ["Si", 0.875, 0.875, 0.1292], ["Si", 0.0042, 0.9928, 0.0856], ["Si", 0.254, 0.2505, 0.0862], ["Si", 0.9969, 0.5018, 0.0846], ["Si", 0.2555, 0.7474, 0.0855], ["Si", 0.5001, 0.9972, 0.0853], ["Si", 0.7539, 0.25, 0.0846], ["Si", 0.5031, 0.4945, 0.0839], ["Si", 0.7534, 0.7497, 0.0845], ["Si", 0.1252, 0.3729, 0.0443], ["Si", 0.3819, 0.1288, 0.0422], ["Si", 0.1358, 0.8733, 0.0411], ["Si", 0.3747, 0.6186, 0.0412], ["Si", 0.6362, 0.3768, 0.0382], ["Si", 0.8805, 0.1185, 0.0434], ["Si", 0.6235, 0.8699, 0.0416], ["Si", 0.8806, 0.6321, 0.0379], ["Si", 0.0185, 0.2314, 0.0014], ["Si", 0.2329, 0.0292, 0.9999], ["Si", 0.0405, 0.7303, 0.9948], ["Si", 0.2317, 0.5074, 0.9985], ["Si", 0.5367, 0.2211, 0.9986], ["Si", 0.7408, 0.0085, 0.0005], ["Si", 0.5133, 0.7275, 0.9978], ["Si", 0.7334, 0.5315, 0.9934], ["Ga", 0.2925, 0.2149, 0.5384], ["O", 0.697, 0.7524, 0.8919], ["O", 0.8841, 0.5758, 0.6977], ["Ga", 0.7844, 0.6092, 0.8973], ["Ga", 0.6638, 0.0183, 0.6981], ["Ga", 0.9558, 0.879, 0.5312], ["O", 0.2026, 0.6332, 0.8677], ["Ga", 0.5015, 0.1622, 0.9051], ["Ga", 0.7005, 0.9154, 0.9078], ["O", 0.6431, 0.3938, 0.6794], ["Mg", 0.7947, 0.4281, 0.7173], ["Ga", 0.221, 0.3395, 0.6254], ["O", 0.3054, 0.2509, 0.7405], ["O", 0.5667, 0.3527, 0.7839], ["Ga", 0.8611, 0.3976, 0.5051], ["O", 0.9553, 0.0263, 0.6526], ["Ga", 0.9681, 0.0186, 0.7379], ["O", 0.113, 0.4262, 0.7293], ["Ga", 0.0754, 0.8887, 0.8164], ["O", 0.0225, 0.7954, 0.948], ["Mg", 0.9755, 0.432, 0.9261], ["O", 0.2174, 0.2354, 0.485], ["Ga", 0.5449, 0.1275, 0.5971], ["Ga", 0.249, 0.0521, 0.6151], ["O", 0.8096, 0.2791, 0.4702], ["Ga", 0.6284, 0.6072, 0.5042], ["Ga", 0.0207, 0.317, 0.7647], ["O", 0.1605, 0.6672, 0.6937], ["O", 0.9115, 0.0237, 0.5593], ["O", 0.947, 0.9837, 0.7955], ["O", 0.6142, 0.2433, 0.8719], ["Ga", 0.0583, 0.2392, 0.8618], ["Mg", 0.676, 0.8143, 0.578], ["O", 0.2089, 0.9695, 0.787], ["O", 0.0213, 0.4624, 0.812], ["Ga", 0.0467, 0.5428, 0.6899], ["O", 0.9883, 0.4851, 0.4789], ["O", 0.2406, 0.3574, 0.5667], ["Ga", 0.8769, 0.6633, 0.5968], ["Ga", 0.2531, 0.1425, 0.7829], ["O", 0.7909, 0.5065, 0.9461], ["O", 0.6378, 0.2803, 0.599], ["O", 0.1651, 0.1847, 0.6454], ["O", 0.7322, 0.8028, 0.8056], ["O", 0.8718, 0.8603, 0.4452], ["O", 0.6394, 0.1139, 0.9873], ["Ga", 0.0029, 0.1999, 0.6692], ["O", 0.5161, 0.5173, 0.6079], ["O", 0.0115, 0.9971, 0.4861], ["Ga", 0.42, 0.8588, 0.9075], ["O", 0.3716, 0.3723, 0.4429], ["O", 0.5612, 0.6907, 0.5495], ["O", 0.0252, 0.558, 0.5706], ["O", 0.719, 0.6884, 0.4672], ["Ga", 0.1299, 0.5861, 0.8154], ["O", 0.612, 0.6311, 0.7271], ["Mg", 0.1888, 0.7967, 0.7409], ["Ga", 0.4893, 0.4491, 0.6641], ["O", 0.3062, 0.9355, 0.873], ["Ga", 0.774, 0.9563, 0.7922], ["O", 0.4083, 0.4459, 0.8743], ["Mg", 0.0302, 0.1394, 0.5312], ["Ga", 0.5875, 0.7436, 0.8255], ["O", 0.4509, 0.7424, 0.8639], ["O", 0.4893, 0.2588, 0.9523], ["O", 0.0516, 0.8889, 0.7146], ["O", 0.447, 0.1491, 0.5447], ["O", 0.413, 0.1106, 0.8022], ["O", 0.4096, 0.0927, 0.6325], ["Ga", 0.2638, 0.7905, 0.518], ["O", 0.8161, 0.4905, 0.6057], ["O", 0.3574, 0.8015, 0.7104], ["O", 0.3666, 0.3395, 0.6535], ["O", 0.955, 0.2961, 0.9624], ["O", 0.0323, 0.8506, 0.8698], ["O", 0.29, 0.805, 0.4629], ["Ga", 0.4165, 0.6305, 0.5738], ["O", 0.2895, 0.4381, 0.9588], ["O", 0.0169, 0.7415, 0.6236], ["O", 0.1348, 0.6258, 0.442], ["O", 0.0764, 0.092, 0.8902], ["O", 0.4991, 0.954, 0.4764], ["O", 0.1072, 0.8042, 0.5421], ["Ga", 0.3699, 0.5915, 0.8476], ["O", 0.8624, 0.2851, 0.6884], ["O", 0.1226, 0.127, 0.9866], ["O", 0.1255, 0.6081, 0.9808], ["O", 0.2848, 0.9867, 0.9538], ["Ga", 0.5372, 0.5082, 0.7596], ["O", 0.8526, 0.3571, 0.771], ["O", 0.5266, 0.5812, 0.813], ["O", 0.8993, 0.2357, 0.6138], ["O", 0.1889, 0.0972, 0.562], ["Ga", 0.0722, 0.7093, 0.8976], ["O", 0.5491, 0.1299, 0.719], ["Mg", 0.3747, 0.9358, 0.8153], ["O", 0.4138, 0.4907, 0.7179], ["O", 0.5433, 0.9882, 0.9041], ["Ga", 0.0417, 0.8795, 0.6572], ["O", 0.2711, 0.6214, 0.5385], ["Ga", 0.7544, 0.1633, 0.8549], ["Ga", 0.5506, 0.1812, 0.7766], ["Ga", 0.139, 0.6811, 0.5842], ["Ga", 0.9588, 0.3976, 0.5964], ["O", 0.9544, 0.589, 0.8929], ["Ga", 0.2356, 0.0599, 0.9039], ["Ga", 0.2784, 0.4207, 0.7464], ["O", 0.294, 0.6618, 0.6156], ["Mg", 0.7426, 0.7009, 0.6872], ["Ga", 0.8617, 0.4249, 0.8249], ["O", 0.8048, 0.0145, 0.8762], ["O", 0.7013, 0.0932, 0.6434], ["Ga", 0.2792, 0.7543, 0.663], ["Mg", 0.129, 0.4651, 0.5278], ["O", 0.2805, 0.5246, 0.7947], ["O", 0.1074, 0.7372, 0.7909], ["O", 0.0752, 0.4228, 0.6416], ["O", 0.7184, 0.4739, 0.528], ["Ga", 0.5166, 0.7819, 0.7308], ["O", 0.2057, 0.902, 0.6392], ["O", 0.6321, 0.1283, 0.443], ["Ga", 0.477, 0.9779, 0.5318], ["O", 0.888, 0.274, 0.8563], ["Mg", 0.5725, 0.4104, 0.847], ["O", 0.7379, 0.4996, 0.8538], ["O", 0.621, 0.6289, 0.9841], ["O", 0.488, 0.8307, 0.7849], ["O", 0.1213, 0.2316, 0.8061], ["O", 0.6892, 0.1039, 0.8032], ["O", 0.7971, 0.9491, 0.9563], ["O", 0.3662, 0.8702, 0.5536], ["Mg", 0.9564, 0.9641, 0.9115], ["O", 0.3335, 0.1972, 0.8932], ["O", 0.4474, 0.7811, 0.9564], ["O", 0.8399, 0.7679, 0.549], ["O", 0.5035, 0.5359, 0.4766], ["Mg", 0.3939, 0.1872, 0.6886], ["Ga", 0.8492, 0.0693, 0.6095], ["Ga", 0.7373, 0.2722, 0.6496], ["O", 0.7509, 0.7352, 0.627], ["Ga", 0.6611, 0.4472, 0.5844], ["O", 0.6244, 0.8558, 0.6941], ["O", 0.0396, 0.1696, 0.7279], ["O", 0.7985, 0.9985, 0.7328], ["Ga", 0.2917, 0.3655, 0.9069], ["O", 0.6078, 0.9836, 0.5707], ["O", 0.1248, 0.3629, 0.8934], ["O", 0.9806, 0.3268, 0.5408]]}, "structure_after_r2scan": {"lattice_angstrom": [[10.88, 0.0, 0.0], [0.0, 10.88, 0.0], [0.0, 0.0, 31.582]], "sites_fractional": [["Si", 0.9686, 0.9732, 0.4353], ["Si", 0.2598, 0.2716, 0.4353], ["Si", 0.0203, 0.5322, 0.4299], ["Si", 0.2263, 0.7337, 0.4246], ["Si", 0.5277, 0.0239, 0.4326], ["Si", 0.7309, 0.2324, 0.4303], ["Si", 0.4648, 0.4813, 0.4316], ["Si", 0.7661, 0.7658, 0.4282], ["Si", 0.1197, 0.3753, 0.3904], ["Si", 0.3705, 0.1244, 0.3932], ["Si", 0.1144, 0.879, 0.3879], ["Si", 0.371, 0.6231, 0.3859], ["Si", 0.6202, 0.3788, 0.3909], ["Si", 0.8728, 0.1217, 0.3899], ["Si", 0.6239, 0.8784, 0.3882], ["Si", 0.8747, 0.6278, 0.3862], ["Si", 0.9984, 0.2478, 0.3462], ["Si", 0.249, 0.0015, 0.3465], ["Si", 0.9988, 0.7514, 0.3431], ["Si", 0.2462, 0.4962, 0.3441], ["Si", 0.4966, 0.2493, 0.3466], ["Si", 0.7505, 0.9991, 0.3443], ["Si", 0.5002, 0.7502, 0.345], ["Si", 0.7474, 0.4982, 0.3455], ["Si", 0.125, 0.125, 0.3014], ["Si", 0.375, 0.375, 0.3014], ["Si", 0.125, 0.625, 0.3014], ["Si", 0.375, 0.875, 0.3014], ["Si", 0.625, 0.125, 0.3014], ["Si", 0.875, 0.375, 0.3014], ["Si", 0.625, 0.625, 0.3014], ["Si", 0.875, 0.875, 0.3014], ["Si", 0.0, 0.0, 0.2584], ["Si", 0.25, 0.25, 0.2584], ["Si", 0.0, 0.5, 0.2584], ["Si", 0.25, 0.75, 0.2584], ["Si", 0.5, 0.0, 0.2584], ["Si", 0.75, 0.25, 0.2584], ["Si", 0.5, 0.5, 0.2584], ["Si", 0.75, 0.75, 0.2584], ["Si", 0.125, 0.375, 0.2153], ["Si", 0.375, 0.125, 0.2153], ["Si", 0.125, 0.875, 0.2153], ["Si", 0.375, 0.625, 0.2153], ["Si", 0.625, 0.375, 0.2153], ["Si", 0.875, 0.125, 0.2153], ["Si", 0.625, 0.875, 0.2153], ["Si", 0.875, 0.625, 0.2153], ["Si", 0.0, 0.25, 0.1722], ["Si", 0.25, 0.0, 0.1722], ["Si", 0.0, 0.75, 0.1722], ["Si", 0.25, 0.5, 0.1722], ["Si", 0.5, 0.25, 0.1722], ["Si", 0.75, 0.0, 0.1722], ["Si", 0.5, 0.75, 0.1722], ["Si", 0.75, 0.5, 0.1722], ["Si", 0.125, 0.125, 0.1292], ["Si", 0.375, 0.375, 0.1292], ["Si", 0.125, 0.625, 0.1292], ["Si", 0.375, 0.875, 0.1292], ["Si", 0.625, 0.125, 0.1292], ["Si", 0.875, 0.375, 0.1292], ["Si", 0.625, 0.625, 0.1292], ["Si", 0.875, 0.875, 0.1292], ["Si", 0.0026, 0.9946, 0.0856], ["Si", 0.2531, 0.2508, 0.0865], ["Si", 0.9962, 0.5025, 0.085], ["Si", 0.254, 0.7489, 0.0858], ["Si", 0.499, 0.9983, 0.0857], ["Si", 0.7528, 0.2511, 0.0847], ["Si", 0.5012, 0.4966, 0.0842], ["Si", 0.7517, 0.7511, 0.0851], ["Si", 0.1242, 0.3735, 0.045], ["Si", 0.3798, 0.1292, 0.0423], ["Si", 0.1343, 0.8748, 0.0413], ["Si", 0.3723, 0.6213, 0.0414], ["Si", 0.6341, 0.3795, 0.0387], ["Si", 0.8793, 0.1207, 0.0431], ["Si", 0.6224, 0.8719, 0.0421], ["Si", 0.878, 0.6337, 0.0387], ["Si", 0.0175, 0.235, 0.0017], ["Si", 0.2305, 0.0308, 0.0002], ["Si", 0.0364, 0.7314, 0.9963], ["Si", 0.228, 0.5095, 0.0], ["Si", 0.534, 0.2241, 0.0002], ["Si", 0.7374, 0.0114, 0.0013], ["Si", 0.5103, 0.7326, 0.9989], ["Si", 0.7289, 0.5367, 0.995], ["Ga", 0.2758, 0.2312, 0.537], ["O", 0.6865, 0.7617, 0.8908], ["O", 0.8668, 0.5901, 0.6976], ["Ga", 0.774, 0.6176, 0.8989], ["Ga", 0.6472, 0.0335, 0.6972], ["Ga", 0.9396, 0.8958, 0.5291], ["O", 0.1897, 0.6475, 0.8676], ["Ga", 0.4917, 0.172, 0.9064], ["Ga", 0.6881, 0.9246, 0.9081], ["O", 0.6253, 0.4067, 0.6797], ["Mg", 0.7784, 0.4419, 0.7174], ["Ga", 0.2024, 0.3535, 0.6244], ["O", 0.2879, 0.2666, 0.7404], ["O", 0.5522, 0.3674, 0.7838], ["Ga", 0.8465, 0.409, 0.504], ["O", 0.9377, 0.0442, 0.6518], ["Ga", 0.9509, 0.0351, 0.7381], ["O", 0.0959, 0.4434, 0.7294], ["Ga", 0.059, 0.9033, 0.8171], ["O", 0.0194, 0.7988, 0.9497], ["Mg", 0.9735, 0.4502, 0.9308], ["O", 0.2026, 0.2419, 0.4837], ["Ga", 0.5266, 0.1438, 0.5962], ["Ga", 0.2328, 0.0677, 0.6137], ["O", 0.8031, 0.2796, 0.4726], ["Ga", 0.6132, 0.6189, 0.5034], ["Ga", 0.0058, 0.3336, 0.7653], ["O", 0.1433, 0.6828, 0.6936], ["O", 0.8961, 0.0412, 0.558], ["O", 0.9301, 0.9961, 0.7952], ["O", 0.5998, 0.2554, 0.8719], ["Ga", 0.0446, 0.2539, 0.8629], ["Mg", 0.6585, 0.8292, 0.577], ["O", 0.1921, 0.9856, 0.7877], ["O", 0.0074, 0.4761, 0.8125], ["Ga", 0.0294, 0.5584, 0.6894], ["O", 0.9748, 0.4955, 0.4785], ["O", 0.2245, 0.3738, 0.5661], ["Ga", 0.8603, 0.6823, 0.5967], ["Ga", 0.2369, 0.1583, 0.783], ["O", 0.7879, 0.514, 0.9474], ["O", 0.6168, 0.2968, 0.5995], ["O", 0.1466, 0.2001, 0.6451], ["O", 0.7138, 0.8187, 0.8054], ["O", 0.8681, 0.8643, 0.448], ["O", 0.6362, 0.1168, 0.9881], ["Ga", 0.9857, 0.2159, 0.6694], ["O", 0.4989, 0.5316, 0.6082], ["O", 0.003, 0.0097, 0.4854], ["Ga", 0.4044, 0.8726, 0.9105], ["O", 0.3674, 0.3726, 0.445], ["O", 0.5449, 0.7014, 0.5496], ["O", 0.0081, 0.576, 0.5715], ["O", 0.7152, 0.6944, 0.4689], ["Ga", 0.1162, 0.5997, 0.8157], ["O", 0.5957, 0.6463, 0.7283], ["Mg", 0.1702, 0.8118, 0.7412], ["Ga", 0.4721, 0.4623, 0.664], ["O", 0.2942, 0.9471, 0.8731], ["Ga", 0.7573, 0.9708, 0.7917], ["O", 0.3942, 0.4579, 0.8742], ["Mg", 0.0154, 0.1555, 0.5278], ["Ga", 0.5737, 0.7564, 0.8284], ["O", 0.4384, 0.7523, 0.8671], ["O", 0.4858, 0.2645, 0.954], ["O", 0.0349, 0.9064, 0.7144], ["O", 0.4296, 0.1646, 0.5443], ["O", 0.3975, 0.1264, 0.8015], ["O", 0.3919, 0.1107, 0.6322], ["Ga", 0.2476, 0.8075, 0.5181], ["O", 0.7974, 0.5081, 0.6061], ["O", 0.3409, 0.8155, 0.7116], ["O", 0.346, 0.3565, 0.654], ["O", 0.9561, 0.303, 0.9626], ["O", 0.0176, 0.8651, 0.8707], ["O", 0.2836, 0.8095, 0.4638], ["Ga", 0.3994, 0.6433, 0.5738], ["O", 0.285, 0.4435, 0.9593], ["O", 0.0004, 0.7603, 0.6237], ["O", 0.1306, 0.6286, 0.4441], ["O", 0.0653, 0.1059, 0.8906], ["O", 0.4925, 0.9591, 0.4769], ["O", 0.0908, 0.8203, 0.5421], ["Ga", 0.3569, 0.6055, 0.849], ["O", 0.8449, 0.2985, 0.6889], ["O", 0.1212, 0.1297, 0.9862], ["O", 0.117, 0.6058, 0.9818], ["O", 0.2802, 0.9902, 0.9527], ["Ga", 0.52, 0.5236, 0.7605], ["O", 0.8379, 0.3735, 0.7713], ["O", 0.513, 0.5943, 0.8142], ["O", 0.8752, 0.2551, 0.6136], ["O", 0.171, 0.1162, 0.5619], ["Ga", 0.0595, 0.7229, 0.8979], ["O", 0.532, 0.1445, 0.7188], ["Mg", 0.3593, 0.9527, 0.8156], ["O", 0.3989, 0.5045, 0.7182], ["O", 0.5317, 0.9983, 0.905], ["Ga", 0.0251, 0.8984, 0.6568], ["O", 0.2541, 0.6373, 0.5396], ["Ga", 0.7396, 0.1759, 0.8548], ["Ga", 0.5357, 0.1967, 0.7762], ["Ga", 0.1232, 0.699, 0.5841], ["Ga", 0.94, 0.4156, 0.5959], ["O", 0.944, 0.6005, 0.8933], ["Ga", 0.2241, 0.0712, 0.9045], ["Ga", 0.2616, 0.4369, 0.7457], ["O", 0.2796, 0.6828, 0.6158], ["Mg", 0.7245, 0.7152, 0.6872], ["Ga", 0.8483, 0.4376, 0.8259], ["O", 0.7897, 0.0274, 0.8761], ["O", 0.6856, 0.1085, 0.6433], ["Ga", 0.2628, 0.7719, 0.6636], ["Mg", 0.1102, 0.4834, 0.5274], ["O", 0.266, 0.5385, 0.7945], ["O", 0.0908, 0.7516, 0.7916], ["O", 0.0564, 0.4363, 0.6416], ["O", 0.7033, 0.4843, 0.5279], ["Ga", 0.5002, 0.7969, 0.7325], ["O", 0.1904, 0.9212, 0.6407], ["O", 0.6272, 0.132, 0.4452], ["Ga", 0.461, 0.9942, 0.5308], ["O", 0.8745, 0.284, 0.8553], ["Mg", 0.5584, 0.4232, 0.8475], ["O", 0.7247, 0.5105, 0.855], ["O", 0.6174, 0.6339, 0.984], ["O", 0.4702, 0.8414, 0.7871], ["O", 0.1059, 0.2461, 0.8066], ["O", 0.6729, 0.1182, 0.803], ["O", 0.79, 0.9544, 0.9556], ["O", 0.3467, 0.8918, 0.5538], ["Mg", 0.942, 0.981, 0.9117], ["O", 0.3236, 0.2077, 0.8948], ["O", 0.4438, 0.7899, 0.9579], ["O", 0.8244, 0.7876, 0.5497], ["O", 0.49, 0.5425, 0.4774], ["Mg", 0.3761, 0.203, 0.6883], ["Ga", 0.8335, 0.0878, 0.6078], ["Ga", 0.7203, 0.287, 0.6494], ["O", 0.7331, 0.7518, 0.6271], ["Ga", 0.6443, 0.462, 0.5837], ["O", 0.6068, 0.8709, 0.6955], ["O", 0.0226, 0.1859, 0.7283], ["O", 0.7815, 0.0148, 0.7325], ["Ga", 0.2806, 0.3753, 0.9072], ["O", 0.5889, 0.9986, 0.5711], ["O", 0.1139, 0.3775, 0.8936], ["O", 0.9662, 0.3441, 0.5416]]}, "definitions": "The barrier for holes is the channel's valence edge less the insulator's, and that for electrons is the insulator's conduction edge less the channel's. By our own rule, the glass's valence edge passes over one filled level for every 20 anions, which in oxides usually puts it 0.2 to 0.7 eV under the highest, and with nitrogen can put it further. Its conduction edge passes over up to as many empty levels that are spread over fewer than ten atoms.", "notes_on_the_results": {"why_null": "Most of this design's stacks have no gap, so charge can cross their interfaces and pin the line-up. The mean barriers are left null, as are those of each stack with no gap."}, "run_times": ["r²SCAN and HSE06 on the channel's crystal in our DFT code (8 atoms): 26 s on 16 vCPUs (Intel Xeon).", "melt, quench and vibrations of the glass with PET-MAD, 6 runs (120 atoms): 1,311 to 3,586 s each on 4 vCPUs (AMD EPYC, Intel Xeon).", "r²SCAN relaxation of the glass in our DFT code, 6 runs (120 atoms): 123 to 498 s each on 16 vCPUs (AMD EPYC, Intel Xeon).", "levels of the glass in our DFT code, once with HSE06 and twice with dielectric-dependent PBE0, 6 runs (120 atoms): 364 to 600 s each on 16 vCPUs (AMD EPYC).", "melt and quench of the insulator on the channel with PET-MAD, 10 runs (236 atoms): 533 to 1,902 s each on 16 vCPUs (AMD EPYC, Intel Xeon).", "r²SCAN relaxation of the stack in our DFT code, 10 runs (236 atoms): 126 to 363 s each on 16 vCPUs (AMD EPYC, Intel Xeon)."]}